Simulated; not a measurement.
{"formula": "Cs2TlCd2F7", "space_group": "I4/mmm", "property": "band gap", "method": {"name": "HSE06, without phonons or spin–orbit coupling, but for the values that name the coupling", "program": "dft"}, "notes": ["The change that spin–orbit coupling makes to the gap is from HSE06 made self-consistent with it.", "In our tests on five halides of Tl or Pb, HSE06's gap with the coupling was 0.4 to 1.0 eV narrower than the measured one.", "Coordinates of k are in the reciprocal axes of the conventional cell."], "values": {"band_gap_eV": 5.75, "gap_type": "indirect", "valence_top_at": "zone-boundary point k = (0.5, 0, 0.5)", "conduction_bottom_at": "zone-boundary point k = (0, 0, 1)", "least_direct_gap_eV": 6.1, "least_direct_gap_at": "zone-boundary point k = (0.5, 0, 0.5)", "band_gap_with_spin_orbit_eV": 5.67, "least_direct_gap_with_spin_orbit_eV": 5.87}, "structure": {"cell": {"a": 4.451, "c": 23.469}, "sites": [["Cs", "4e", 0, 0, 0.1845], ["Tl", "2a", 0, 0, 0], ["Cd", "4e", 0, 0, 0.4062], ["F", "2b", 0, 0, 0.5], ["F", "4e", 0, 0, 0.3119], ["F", "8g", 0, 0.5, 0.0914]], "relaxed_in": "r²SCAN", "starting_structure": "a calculated one from the Alexandria database"}, "ground_state": {"method": "r²SCAN", "program": "dft", "energy_above_hull_meV_per_atom": 26, "band_gap_eV": 4.77, "band_gap_with_spin_orbit_eV": 4.67, "magnetic_order": "none"}, "notes_on_the_results": {"on_the_method": {"known_error": "In our tests on ten ionic halides to which it gave 4 to 6 eV, HSE06 was 1.1 to 2.6 eV narrower than the measured band gap."}}, "run_times": {"this_property": ["HSE06 single point with band energies, 2 runs (12 atoms, 25 k-points): 14 s (bands at 6 k-points) and 15 s (bands at 3 k-points) on 16 vCPUs (Intel Xeon).", "HSE06+SOC single point with band energies (12 atoms, 25 k-points, bands at 3 k-points): 87 s on 16 vCPUs (Intel Xeon).", "Together these used 31 vCPU-minutes."]}}